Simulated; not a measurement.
{"formula": "SrCo4Ga8", "space_group": "I4/mmm", "property": "electric field gradients and quadrupole couplings", "method": {"name": "r²SCAN", "program": "dft", "known_error": "In our tests on 74 crystals, none a known magnet or with a U, 83 quadrupole couplings lay typically 10% from the measured ones, but small ones can be far off, and in four salts with nearly degenerate d orbitals Fe's Mössbauer splittings were mostly 1.6 to 3 times too large."}, "notes": ["The gradients are for atoms at rest. Vzz is the tensor's principal value of largest size. A coupling is the size of eQVzz/h, for the isotope's tabulated quadrupole moment Q (Stone, IAEA, INDC(NDS)-0833, 2021). A site's number counts its element's sites in the structure's order.", "The gradients are those of the magnetic state, whose order, uneven filling of the orbitals or slight distortion can give a site a gradient or an asymmetry that the structure's symmetry forbids. Where it makes a site's atoms differ, the largest is given. An NQR line leaves out the hyperfine field of that order, which would split it.", "The remaining notes are on the crystal's structure and ground state.", "r²SCAN puts the magnetic metals Cr, Fe and Co too low in energy beside many of their compounds, so one that has been made can seem unstable, most of all where that element is among its competing phases.", "r²SCAN can give a metal moments that are too large, or that the real one lacks, and can choose the wrong order."], "caution": "Some of these results are doubtful; see the notes after them.", "structure": {"cell": {"a": 8.776, "c": 5.046}, "sites": [["Sr", "2a", 0, 0, 0], ["Co", "8f", 0.25, 0.25, 0.25], ["Ga", "8i", 0.3447, 0, 0], ["Ga", "8j", 0.2648, 0.5, 0]], "relaxed_in": "r²SCAN", "starting_structure": "a calculated one from the Alexandria database"}, "values": {"sites": {"Sr": {"Vzz_1e21_V_per_m2": 4.72, "asymmetry": 0.0, "isotope": "87Sr", "quadrupole_coupling_size_MHz": 34.8, "highest_NQR_line_MHz": 5.81}, "Co": {"Vzz_1e21_V_per_m2": 1.77, "asymmetry": 0.51, "isotope": "59Co", "quadrupole_coupling_size_MHz": 18.0, "highest_NQR_line_MHz": 3.76}, "Ga1": {"Vzz_1e21_V_per_m2": 5.45, "asymmetry": 0.57, "Vzz_axis": "along c", "isotope": "69Ga", "quadrupole_coupling_size_MHz": 22.5, "highest_NQR_line_MHz": 11.9}, "Ga2": {"Vzz_1e21_V_per_m2": 8.33, "asymmetry": 0.42, "Vzz_axis": "at right angles to c", "isotope": "69Ga", "quadrupole_coupling_size_MHz": 34.4, "highest_NQR_line_MHz": 17.7}}}, "ground_state": {"method": "r²SCAN", "program": "dft", "energy_above_hull_meV_per_atom": 96, "magnetic_order": "ferromagnetic", "kind_of_order_is_decided_in_this_method": false}, "notes_on_the_results": {"notes": ["By Löwdin's projections, Ga1's p orbital along the axis of Vzz holds 0.64 electrons, and the two across it 0.80 each on average; Ga2's p orbital along the axis of Vzz holds 0.64 electrons, and the two across it 0.82 each on average. These counts move charge from anions to cations, so they compare only between sites with like neighbours, and to about 0.03 electron. In our tests an imbalance of under 0.2 electron followed the gradient poorly.", "At Sr and Co, a coarser mesh of k-points may change the gradient by up to a quarter, or by 0.04 × 10²¹ V/m² where it is small.", "The remaining notes are on the crystal's structure and ground state.", "The magnetic order is undecided, since the lowest states are too close to rank with confidence."]}, "run_times": {"this_property": ["r²SCAN single point with electric field gradients, 2 runs (13 atoms, spin-polarised): 61 s (500 k-points) and 1.9 min (1,215 k-points) on 16 vCPUs (Intel Xeon).", "r²SCAN single point (13 atoms, 500 k-points, spin-polarised): 28 s on 16 vCPUs (AMD EPYC).", "Together these used 55 vCPU-minutes."]}}